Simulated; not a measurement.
{"formula": "Hf2WCr3", "space_group": "R-3m", "property": "a calculation that gave no result", "of": {"calculation": "small strains"}, "method": {"name": "small strains, for the crystal as relaxed in r²SCAN", "program": "The DFT code for the ground state"}, "notes": ["The remaining notes are on the crystal's structure and ground state.", "r²SCAN puts the magnetic metals Cr, Fe and Co too low in energy beside many of their compounds, so one that has been made can seem unstable, most of all where that element is among its competing phases.", "r²SCAN can give a metal moments that are too large, or that the real one lacks, and can choose the wrong order."], "caution": "The crystal's structure or ground state is in some doubt; see the notes after the results.", "structure": {"cell": {"a": 5.092, "c": 12.601}, "sites": [["Hf", "6c", 0, 0, 0.3758], ["W", "3a", 0, 0, 0], ["Cr", "9d", 0.5, 0, 0.5]], "relaxed_in": "r²SCAN", "starting_structure": "a calculated one from the Alexandria database"}, "ground_state": {"method": "r²SCAN", "program": "dft", "energy_above_hull_meV_per_atom": 85, "magnetic_order": "ferrimagnetic"}, "notes_on_the_results": {"notes": ["A strained cell's electrons did not reach self-consistency.", "The remaining notes are on the crystal's structure and ground state.", "In its magnetic order, a distortion strains the crystal by up to 0.3%, which is averaged out in the structure that is given."]}, "run_times": {"this_calculation": ["r²SCAN relaxation in a fixed cell for the elastic constants, 9 runs (12 atoms, 600 k-points, spin-polarised, 3 steps): 53 s to 2.7 min each on 16 vCPUs (AMD EPYC), summing to 13 min.", "r²SCAN relaxation in a fixed cell for the elastic constants, with its SCF unconverged, 4 runs (12 atoms, 600 k-points, spin-polarised): 12 to 28 min each on 16 vCPUs (AMD EPYC), summing to 83 min.", "Together these used 25 vCPU-hours."]}}